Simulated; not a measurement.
{"series": "Crystals of Yb with 1 ligand bound by 2 N, 2 ligands bound by 5 C", "what_changes": "the ligands, or the crystal's form", "about": "These values are gathered from the members' own records, and the series may have further members that aren't given here. A pair of members is compared in the methods that have both. The methods disagree on it if two put it in opposite orders, each by more than any stated margin, and it's otherwise too close to tell if one is within that margin. Signs are counted likewise. A percentage is null where the mean size is within the margin. Agreement between methods doesn't show that they're right.", "quantities": [{"quantity": "the static energy of sublimation, in kJ/mol", "methods_and_checks": ["Plane-wave PAW DFT in VASP 6.6.1, at 520 eV, without spin–orbit coupling. rev-vdW-DF2 relaxed the crystal, with its cell and in its starting symmetry unless a mode at Γ proved clearly unstable, and the free molecule. r²SCAN-D4, r²SCAN+rVV10 and, in all but the dearest crystals, PBE0-D4 are single points on those structures. The compound is taken to stay this crystal and to evaporate whole: melting, other crystal forms, the loss of a ligand and decomposition weren't calculated, so a value doesn't show that it can be sublimed. In a check against measurements, rev-vdW-DF2 met our marks for enthalpies and temperatures, but missed our mark for changes between like compounds. They're mostly halides, carbonyls, cyclopentadienyls and β-diketonates, with no amide or alkoxide. Some vibrations, single points and gases' shapes were redone after its first scores. On 69 measured crystals the enthalpy's mean error was 13% in rev-vdW-DF2, 13% in r²SCAN-D4, 19% in r²SCAN+rVV10 and 11% in PBE0-D4, with biases of +8%, +3%, +17% and +3%. Part of that is the measurements', as two of one compound differ by 13% on average, in the 39 that have several. In rev-vdW-DF2 the change between 92 like pairs was off by 14 kJ/mol (81% of its mean size), with the right sign in 40 of the 53 changes of 10 kJ/mol or more. On 29, the kelvins at which a measured pressure is reached were off by 8%, 12%, 8% and 12%, in that order of methods, and the pressures by a mean 1.0, 1.6, 1.0 and 1.7 powers of ten. For the 16 metal-organics, hypothetical packings included, log10 of the calculated pressure over the measured one averaged +1.2, +1.9, +0.1 and +2.4, and 9 M(acac)3's entropies of sublimation were 12 to 20% too high, which r²SCAN+rVV10's high enthalpies offset. Hypothetical packings were off by 24% in 25 enthalpies and 15% in 6 temperatures, in rev-vdW-DF2. The worst temperature, ZrBr4's, was off by -44%."], "members": [{"member": "Yb(C11H24N3)(C5H5)2 (C11H24N3 is CC(C)[N-]C(=NC(C)(C)C)NC(C)C; C5H5 is c1cc[cH-]c1) in Pbca, COD 4063068", "rev-vdW-DF2": 139.2, "r²SCAN-D4": 120.9, "r²SCAN+rVV10": 143.4, "PBE0-D4": 115.8}, {"member": "Yb(C12H26N5)(C5H5)2 (C12H26N5 is CC(C)N=C(N=C(N(C)C)N(C)C)[N-]C(C)C; C5H5 is c1cc[cH-]c1) in P-1, COD 4308454", "rev-vdW-DF2": 149.0, "r²SCAN-D4": 129.6, "r²SCAN+rVV10": 154.5, "PBE0-D4": 122.1}], "agreement": {"margin": 2.0, "all methods": {"on_each_member's_sign": {"agree": 2, "disagree": 0}, "on_each_pair's_order": {"agree": 1, "disagree": 0}}, "r²SCAN-D4 against rev-vdW-DF2": {"on_each_member's_sign": {"agree": 2, "disagree": 0}, "on_each_pair's_order": {"agree": 1, "disagree": 0}, "mean_difference": -18.8, "mean_absolute_difference_as_percent_of_the_mean_size": 13.1, "mean_absolute_difference_in_changes_between_members_as_percent_of_their_mean_size": 11.2}, "r²SCAN+rVV10 against rev-vdW-DF2": {"on_each_member's_sign": {"agree": 2, "disagree": 0}, "on_each_pair's_order": {"agree": 1, "disagree": 0}, "mean_difference": 4.85, "mean_absolute_difference_as_percent_of_the_mean_size": 3.4, "mean_absolute_difference_in_changes_between_members_as_percent_of_their_mean_size": 13.3}, "PBE0-D4 against rev-vdW-DF2": {"on_each_member's_sign": {"agree": 2, "disagree": 0}, "on_each_pair's_order": {"agree": 1, "disagree": 0}, "mean_difference": -25.1, "mean_absolute_difference_as_percent_of_the_mean_size": 17.5, "mean_absolute_difference_in_changes_between_members_as_percent_of_their_mean_size": 35.7}}}]}